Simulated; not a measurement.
{"formula": "C14H6N2O4", "space_group": "P-1", "property": "effective masses", "method": {"name": "r²SCAN+rVV10 without spin–orbit coupling or phonons, as the bare bands' conductivity masses, averaged over each edge's carriers at 300 K", "program": "The DFT code and BoltzTraP2 26.3.1", "known_error": "We have no test on crystals of molecules, whose masses depend strongly on the functional, and whose real carriers often hop as small polarons."}, "notes": ["A carrier's mass is the harmonic mean over directions.", "The distance to the next band is the least at one k-point, among the states within 0.1 eV of the edge.", "Coordinates of k are in the reciprocal axes of the conventional cell."], "caution": "The crystal's structure or ground state is in some doubt; see the notes after the results.", "structure": {"cell": {"a": 7.582, "b": 8.061, "c": 8.797, "alpha": 88.81, "beta": 70.11, "gamma": 80.43}, "sites": [["C", "2i", 0.0069, 0.2816, 0.1157], ["C", "2i", 0.0182, 0.7846, 0.4172], ["C", "2i", 0.0593, 0.9206, 0.4905], ["C", "2i", 0.0786, 0.9442, 0.0082], ["C", "2i", 0.1126, 0.7749, 0.9525], ["C", "2i", 0.1375, 0.1943, 0.6336], ["C", "2i", 0.1461, 0.621, 0.3916], ["C", "2i", 0.1605, 0.1707, 0.1343], ["C", "2i", 0.1958, 0.0042, 0.0817], ["C", "2i", 0.2158, 0.902, 0.5456], ["C", "2i", 0.2547, 0.037, 0.6156], ["C", "2i", 0.2781, 0.6594, 0.9658], ["C", "2i", 0.3372, 0.7358, 0.5284], ["C", "2i", 0.3541, 0.8859, 0.1055], ["H", "2i", 0.0199, 0.5884, 0.8427], ["H", "2i", 0.167, 0.3001, 0.6895], ["H", "2i", 0.2504, 0.215, 0.192], ["H", "2i", 0.3747, 0.0198, 0.658], ["H", "2i", 0.3816, 0.4941, 0.4353], ["H", "2i", 0.4963, 0.6408, 0.0574], ["O", "2i", 0.1287, 0.4999, 0.32], ["O", "2i", 0.3206, 0.5124, 0.9141], ["O", "2i", 0.4541, 0.9236, 0.1784], ["O", "2i", 0.4709, 0.7083, 0.5794], ["N", "2i", 0.2939, 0.6099, 0.4514], ["N", "2i", 0.3848, 0.724, 0.0417]], "relaxed_in": "r²SCAN+rVV10", "starting_structure": "a measured one from the Crystallography Open Database"}, "values": {"electron_mass_mₑ": 1.7, "electron_masses_by_direction_mₑ": {"at 4° from [110]": 0.95, "at 7° from [1−10]": 1.5, "at 2° from the normal to the ab plane": 15}, "electron_density_of_states_mass_mₑ": 2.4, "effective_density_of_conduction_states_at_300_K_per_cm3": 9.2e+19, "conduction_bottom_at": "zone-boundary point k = (0, 0.5, 0)", "distance_to_the_next_conduction_band_eV": 0.37, "hole_mass_mₑ": 2.2, "hole_masses_by_direction_mₑ": {"at 14° from a": 1.0, "at 14° from the normal to the ab plane": 3.0, "at 4° from the normal to the ac plane": 18}, "hole_density_of_states_mass_mₑ": 2.7, "effective_density_of_valence_states_at_300_K_per_cm3": 1.1e+20, "valence_top_at": "zone-boundary point k = (0.5, 0, 0)", "distance_to_the_next_valence_band_eV": 0.19}, "ground_state": {"method": "r²SCAN+rVV10", "program": "dft", "energy_above_hull_meV_per_atom": 167, "magnetic_order": "none"}, "notes_on_the_results": {"notes": ["The remaining notes are on the crystal's structure and ground state.", "In our tests on crystals of molecules, so narrow a gap in r²SCAN+rVV10 was typically 25 to 40% narrower than HSE06's, which may itself be too narrow."]}, "run_times": {"this_property": ["r²SCAN+rVV10 single point with band energies, 5 runs (52 atoms, 3×3×3 k-mesh): from 13 s (bands at 61 k-points) to 53 s (bands at 320 k-points) on 16 vCPUs, summing to 3.1 min.", "BoltzTraP2, band interpolation and Boltzmann transport (52 atoms, 4 bands, 574 irreducible k-points): 8 s on 4 vCPUs (AMD EPYC).", "Together these used 50 vCPU-minutes."]}}